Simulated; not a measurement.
{"formula": "CsMnO4", "space_group": "Pnma", "property": "refractive index and optical absorption", "method": {"name": "r²SCAN by independent particles, moved to HSE06's gap, without excitons, local fields, phonons or spin–orbit coupling", "program": "dft", "known_error": "In our tests on 54 crystals with direct gaps over 1.2 eV, it missed the refractive index measured below the gap by 3% on average, while Abbe numbers were about a quarter too high, and absorption near the edge was often only half the measured."}, "notes": ["The onsets share the error of HSE06's gap. In our tests on eight compounds of Cr, Fe, Co or Ni without moments, HSE06's gap was always wider than the measured one, by 0.5 to 2.3 eV, about as much as it lay above plain r²SCAN's.", "Coordinates of k are in the reciprocal axes of the conventional cell.", "The remaining notes are on the crystal's structure and ground state.", "The gap in r²SCAN is typically 20 to 30% too narrow, by our tests."], "values": {"refractive_index_at_long_wavelengths": 1.98, "electronic_permittivity": 3.9, "refractive_index_at_589_nm": 2.09, "refractive_index_at_589_nm_by_polarisation": {"along a": 2.1, "along b": 2.09, "along c": 2.09}, "birefringence_at_long_wavelengths": 0.011, "birefringence_at_589_nm": 0.011, "abbe_number": 10, "onset_of_direct_absorption_at_1_per_μm_eV": 3.54, "onset_above_band_gap_eV": 0.03, "onset_of_direct_absorption_at_10_per_μm_eV": 3.58, "direct_absorption_at_589_nm_per_μm": 0, "efficiency_of_an_ideal_solar_cell_0.5_μm_thick_by_direct_absorption_percent": 1.1}, "structure": {"cell": {"a": 10.042, "b": 5.742, "c": 7.973}, "sites": [["Cs", "4c", 0.1954, 0.25, 0.1483], ["Mn", "4c", 0.04, 0.25, 0.7103], ["O", "4c", 0.126, 0.25, 0.5424], ["O", "4c", 0.3846, 0.25, 0.8312], ["O", "8d", 0.0751, 0.0238, 0.8184]], "relaxed_in": "r²SCAN", "starting_structure": "a measured one from the Crystallography Open Database"}, "ground_state": {"method": "r²SCAN", "program": "dft", "energy_above_hull_meV_per_atom": 0, "magnetic_order": "none"}, "notes_on_the_results": {"notes": ["Every transition is moved up by 1.07 eV, which makes the least direct gap 3.53 eV, as in HSE06. The band gap in HSE06 is 3.51 eV, and without phonons nothing is absorbed between the two.", "The transition across r²SCAN's least direct gap, at a point near k = (0, 0, 0.17), is forbidden or nearly so: its Kane energy 2|p|²/m is under 0.01 eV. The first transition at that point whose mean Kane energy is 1 eV or more lies 0.22 eV higher. But absorption is strong just above that gap, so the transition across the least direct gap doesn't describe the edge.", "The polarisations' onsets lie close together: their spread, from where one reaches 1 per μm to where all do, is 0.02 eV.", "Up to 11 eV, the mean ε₂, smoothed, has 6 peaks, of which the lowest in energy and the most prominent are 8.6 at 3.8 eV, 4.6 at 5.8 eV, 8.4 at 7.8 eV and 3.2 at 9.5 eV."]}, "run_times": {"this_property": ["HSE06 single point with band energies (24 atoms, 24 k-points, bands at 7 k-points): 47 s on 16 vCPUs (AMD EPYC).", "r²SCAN single point with independent-particle optics, 2 runs (24 atoms, 54 k-points): 49 s (1 k-point for the optics, 58 empty bands) and 14 min (110 empty bands) on 4 vCPUs (AMD EPYC).", "Together these used 70 vCPU-minutes."]}}